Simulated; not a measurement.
{"material": "VPt₃ on Ga₂AsP(110)", "family": "metallic compounds on III–V and II–VI semiconductors", "design": {"semiconductor": "Ga2AsP", "face": "(110)", "contact": "VPt3"}, "name": "VPt₃ on Ga₂AsP(110)", "semiconductor": "Ga2AsP", "semiconductor_face": "(110)", "contact": "VPt3", "contact_structure": "relaxed from COD 2311011", "contact_space_group": "I4/mmm", "spin": "none, so any magnetic order is left out", "terminating_element": null, "segregated_element": null, "method": "Periodic cells of alternating semiconductor and contact, each with two interfaces and its own orientation of the contact, which takes the strain. The learned potential PET-MAD chose each cell's endings and arrangement. Our DFT code then relaxed all but the semiconductor's middle in r²SCAN (PAW, 480 eV). A barrier joins r²SCAN's Fermi level to the bulk's HSE06 band edges through the electrostatic potential in that middle, with spin–orbit coupling in the valence edge. It and the interface energy are means of the cell's two interfaces. The interface energy is against the bulk semiconductor and the strained contact, whose strain energy is the learned potential's, at the chemical potentials given, and against the pure element for any added atoms. A relaxation has settled once its forces are under 0.12 eV/Å and the next step promises under 0.03 eV, or once they are under 0.35 eV/Å and two steps have gained under 0.03 eV.", "check_against_measurements": {"summary": "This method failed its comparison with measurements on such contacts. Against 47 published barriers of cleanly laid contacts on III–V crystals, nearly all pure metals and two on an antimony-covered face, it was 0.30 eV off (root mean square), and 0.19 eV too low on average. The difference between two contacts on one crystal was 0.22 eV off, which is worse than the 0.17 eV of predicting none, though the difference between two semiconductors under one metal did beat that. These compounds, the ordered alloys and interface energies are unchecked. So these values are this method's, and aren't known to be a real contact's.", "properties": {}}, "notes": ["arsenic's chemical potential is against its layers as r²SCAN relaxed them, which lie much further apart than in grey arsenic", "every interface is clean and at 0 K; the search lets the outer 3 to 4 Å of each crystal mix, which for a reactive metal can take up most or all of the contact, as that may be only 11 Å thick", "the search is short and can miss the lowest arrangement, and the barriers have no image lowering or band bending", "the k-mesh is shifted to leave out the zone's centre, so states at a band's very edge aren't sampled; a negative barrier means that the Fermi level lies in the band, and its size is rough", "VASP supplied the band edges' small steps from the k-mesh to the true extrema, and the spin–orbit shift", "Ga₂AsP is an ordered crystal, which stands for the alloy with equal parts"], "caution": "Some of these results are doubtful; see the notes after them.", "electron_barrier_eV": 1.06, "hole_barrier_eV": 0.75, "hse06_band_gap_eV": 1.81, "interface_energy_J_per_m2": 0.36, "values_are": "means over the cells", "cells_without_a_result": 0, "barrier_standard_error_eV": 0.11, "barrier_standard_error_is": "from these cells' scatter", "chemical_potentials_against_the_elements_eV": {"Ga": -0.32, "As": -0.64, "P": -0.64, "V": -0.98, "Pt": -0.33}, "cells": [{"contact_face": "(110)", "contact_strains_percent": [1.7, 0.4], "area_angstrom2": 43.7, "formula": "As14Ga30P16Pt34V10", "electron_barrier_eV": 0.99, "hole_barrier_eV": 0.82, "interface_energy_J_per_m2": 0.33, "k_mesh": [6, 4, 1], "largest_force_eV_per_angstrom": 0.085, "relaxation_settled": true, "thickest_mixed_layer_angstrom": 0.0, "contact_atoms": 44, "contact_atoms_over_3.6_angstrom_from_the_semiconductors": 30, "structure_from_the_learned_potential": {"lattice_angstrom": [[0.0, 5.561, 0.0], [-7.861, 0.0, 0.0], [-0.015, 2.764, 44.547]], "species": ["Pt", "Pt", "Pt", "Pt", "V", "V", "Pt", "Pt", "Pt", "Pt", "Pt", "Pt", "Ga", "Ga", "P", "P", "As", "As", "Ga", "Ga", "Ga", "P", "P", "Ga", "Ga", "Ga", "As", "As", "Ga", "P", "Ga", "P", "As", "Ga", "As", "Ga", "Ga", "P", "Ga", "P", "As", "Ga", "As", "Ga", "Ga", "P", "Ga", "P", "As", "Ga", "As", "Ga", "Ga", "P", "Ga", "P", "As", "As", "Ga", "Ga", "Ga", "P", "P", "Ga", "Ga", "Ga", "As", "As", "P", "P", "Ga", "Ga", "Pt", "Pt", "Pt", "Pt", "Pt", "Pt", "V", "V", "Pt", "Pt", "Pt", "Pt", "V", "V", "Pt", "Pt", "Pt", "Pt", "Pt", "Pt", "V", "V", "Pt", "Pt", "Pt", "Pt", "Pt", "Pt", "V", "V", "Pt", "Pt"], "cartesian_positions_angstrom": [[-5.877, 3.203, -18.192], [-1.967, 3.203, -18.191], [-5.878, 0.415, -18.171], [-1.965, 0.416, -18.17], [-7.848, 4.566, -16.963], [-3.918, 1.822, -16.919], [0.009, 1.799, -16.887], [-3.921, 4.593, -16.846], [-5.891, 3.21, -15.429], [-1.938, 3.215, -15.427], [-1.973, 0.422, -15.365], [-5.87, 0.418, -15.364], [-3.918, 4.665, -14.284], [-7.851, 4.651, -14.249], [-1.149, 1.839, -13.764], [-6.688, 1.839, -13.766], [-3.92, 4.07, -11.893], [-7.849, 4.297, -11.783], [-1.869, 2.76, -11.665], [-5.97, 2.758, -11.666], [-3.923, 5.572, -9.909], [-1.974, 1.375, -9.781], [-5.873, 1.374, -9.781], [-7.854, 5.668, -9.784], [-1.976, 2.735, -7.832], [-5.872, 2.735, -7.832], [-3.925, 4.182, -7.891], [-7.855, 4.153, -7.878], [-3.928, 0.044, -5.901], [-5.894, 1.382, -5.887], [0.002, 0.035, -5.901], [-1.962, 1.382, -5.887], [-3.93, 4.171, -3.931], [-5.896, 2.732, -3.931], [0.0, 4.171, -3.931], [-1.965, 2.732, -3.931], [-3.93, 0.049, -1.965], [-5.896, 1.39, -1.965], [0.0, 0.049, -1.965], [-1.965, 1.39, -1.965], [-3.93, 4.171, 0.0], [-5.896, 2.732, 0.0], [0.0, 4.171, 0.0], [-1.965, 2.732, 0.0], [-3.93, 0.049, 1.965], [-5.896, 1.39, 1.965], [0.0, 0.049, 1.965], [-1.965, 1.39, 1.965], [-3.93, 4.171, 3.931], [-5.896, 2.732, 3.931], [0.0, 4.171, 3.931], [-1.965, 2.732, 3.931], [-3.934, 0.032, 5.904], [-5.899, 1.379, 5.885], [-0.004, 0.041, 5.903], [-1.97, 1.379, 5.884], [-3.935, 4.147, 7.878], [-7.866, 4.175, 7.891], [-1.953, 2.729, 7.831], [-5.917, 2.729, 7.831], [-3.94, 5.661, 9.785], [-1.958, 1.366, 9.778], [-5.921, 1.368, 9.78], [-0.009, 5.563, 9.909], [-2.058, 2.746, 11.664], [-5.816, 2.748, 11.667], [-3.935, 4.285, 11.78], [-7.868, 4.058, 11.891], [-2.774, 1.833, 13.766], [-5.097, 1.833, 13.767], [-3.937, 4.659, 14.243], [-7.866, 4.657, 14.279], [-1.951, 0.413, 15.364], [-5.926, 0.418, 15.366], [-5.888, 3.213, 15.423], [-1.982, 3.207, 15.427], [-7.869, 4.591, 16.841], [-3.939, 1.796, 16.879], [-7.864, 1.814, 16.918], [-3.935, 4.556, 16.958], [-5.907, 0.408, 18.171], [-1.969, 0.408, 18.17], [-1.961, 3.195, 18.19], [-5.916, 3.196, 18.19], [-7.866, 4.579, 19.545], [-3.935, 1.799, 19.519], [-3.94, 4.582, 19.564], [-7.87, 1.791, 19.535], [-5.904, 3.181, 20.921], [-1.972, 0.407, 20.914], [-5.904, 0.407, 20.915], [-1.973, 3.181, 20.922], [-7.864, 1.793, 22.272], [-3.934, 4.573, 22.268], [-3.939, 1.796, 22.277], [-7.87, 4.577, 22.266], [-5.901, 0.398, 23.625], [-1.97, 3.185, 23.632], [-5.905, 3.185, 23.633], [-1.974, 0.398, 23.626], [-7.864, 4.574, 25.021], [-3.934, 1.791, 24.994], [-3.939, 4.566, 25.008], [-7.869, 1.795, 24.982]]}, "structure_relaxed_in_r2scan": {"lattice_angstrom": [[0.0, 5.561, 0.0], [-7.861, 0.0, 0.0], [-0.014, 2.762, 44.5]], "species": ["Pt", "Pt", "Pt", "Pt", "V", "V", "Pt", "Pt", "Pt", "Pt", "Pt", "Pt", "Ga", "Ga", "P", "P", "As", "As", "Ga", "Ga", "Ga", "P", "P", "Ga", "Ga", "Ga", "As", "As", "Ga", "P", "Ga", "P", "As", "Ga", "As", "Ga", "Ga", "P", "Ga", "P", "As", "Ga", "As", "Ga", "Ga", "P", "Ga", "P", "As", "Ga", "As", "Ga", "Ga", "P", "Ga", "P", "As", "As", "Ga", "Ga", "Ga", "P", "P", "Ga", "Ga", "Ga", "As", "As", "P", "P", "Ga", "Ga", "Pt", "Pt", "Pt", "Pt", "Pt", "Pt", "V", "V", "Pt", "Pt", "Pt", "Pt", "V", "V", "Pt", "Pt", "Pt", "Pt", "Pt", "Pt", "V", "V", "Pt", "Pt", "Pt", "Pt", "Pt", "Pt", "V", "V", "Pt", "Pt"], "cartesian_positions_angstrom": [[-5.898, 3.208, -18.182], [-1.95, 3.208, -18.182], [-5.904, 0.43, -18.16], [-1.944, 0.429, -18.16], [-7.854, 4.589, -16.938], [-3.923, 1.828, -16.889], [0.006, 1.822, -16.869], [-3.924, 4.594, -16.874], [-5.877, 3.214, -15.404], [-1.972, 3.213, -15.404], [-1.995, 0.429, -15.357], [-5.854, 0.43, -15.357], [-3.925, 4.669, -14.287], [-7.855, 4.662, -14.278], [-1.162, 1.834, -13.774], [-6.688, 1.834, -13.774], [-3.925, 4.064, -11.896], [-7.856, 4.304, -11.802], [-1.87, 2.752, -11.676], [-5.98, 2.752, -11.675], [-3.926, 5.562, -9.923], [-1.979, 1.373, -9.781], [-5.873, 1.373, -9.781], [-7.856, 5.667, -9.8], [-1.98, 2.73, -7.837], [-5.874, 2.731, -7.836], [-3.927, 4.182, -7.89], [-7.858, 4.15, -7.883], [-3.928, 0.044, -5.907], [-5.894, 1.382, -5.886], [0.002, 0.034, -5.911], [-1.963, 1.382, -5.886], [-3.93, 4.171, -3.931], [-5.896, 2.732, -3.931], [0.0, 4.171, -3.931], [-1.965, 2.732, -3.931], [-3.93, 0.049, -1.965], [-5.896, 1.39, -1.965], [0.0, 0.049, -1.965], [-1.965, 1.39, -1.965], [-3.93, 4.171, 0.0], [-5.896, 2.732, 0.0], [0.0, 4.171, 0.0], [-1.965, 2.732, 0.0], [-3.93, 0.049, 1.965], [-5.896, 1.39, 1.965], [0.0, 0.049, 1.965], [-1.965, 1.39, 1.965], [-3.93, 4.171, 3.931], [-5.896, 2.732, 3.931], [0.0, 4.171, 3.931], [-1.965, 2.732, 3.931], [-3.933, 0.032, 5.913], [-5.898, 1.381, 5.886], [-0.003, 0.043, 5.909], [-1.968, 1.382, 5.886], [-3.935, 4.145, 7.885], [-7.865, 4.177, 7.891], [-1.951, 2.725, 7.841], [-5.918, 2.724, 7.84], [-3.936, 5.661, 9.804], [-1.954, 1.368, 9.788], [-5.92, 1.367, 9.787], [-0.007, 5.556, 9.925], [-2.062, 2.748, 11.682], [-5.812, 2.747, 11.682], [-3.937, 4.3, 11.808], [-7.868, 4.06, 11.901], [-2.77, 1.828, 13.782], [-5.106, 1.829, 13.782], [-3.938, 4.654, 14.285], [-7.869, 4.662, 14.295], [-1.938, 0.421, 15.365], [-5.938, 0.421, 15.365], [-5.917, 3.206, 15.414], [-1.96, 3.206, 15.414], [-7.868, 4.587, 16.884], [-3.938, 1.814, 16.879], [-7.867, 1.818, 16.899], [-3.937, 4.578, 16.95], [-5.887, 0.418, 18.173], [-1.99, 0.418, 18.172], [-1.98, 3.196, 18.193], [-5.897, 3.195, 18.193], [-7.868, 4.582, 19.52], [-3.937, 1.798, 19.509], [-3.939, 4.58, 19.569], [-7.869, 1.795, 19.512], [-5.911, 3.181, 20.911], [-1.965, 0.414, 20.903], [-5.912, 0.413, 20.903], [-1.966, 3.181, 20.912], [-7.867, 1.794, 22.247], [-3.937, 4.574, 22.266], [-3.939, 1.795, 22.26], [-7.869, 4.576, 22.254], [-5.895, 0.398, 23.602], [-1.98, 3.192, 23.61], [-5.897, 3.192, 23.61], [-1.983, 0.398, 23.602], [-7.868, 4.574, 25.002], [-3.937, 1.796, 24.992], [-3.939, 4.571, 25.002], [-7.87, 1.796, 24.944]]}}, {"contact_face": "(001)", "contact_strains_percent": [1.7, -4.1], "area_angstrom2": 87.4, "formula": "As28Ga60P32Pt66V18", "electron_barrier_eV": 0.91, "hole_barrier_eV": 0.9, "interface_energy_J_per_m2": 0.38, "k_mesh": [4, 2, 1], "largest_force_eV_per_angstrom": 0.055, "relaxation_settled": true, "thickest_mixed_layer_angstrom": 0.0, "contact_atoms": 84, "contact_atoms_over_3.6_angstrom_from_the_semiconductors": 52, "structure_from_the_learned_potential": {"lattice_angstrom": [[7.861, 0.0, 0.0], [0.0, 11.122, 0.0], [2.028, -0.008, 43.395]], "species": ["V", "V", "V", "V", "V", "V", "Pt", "Pt", "Pt", "Pt", "Pt", "Pt", "Pt", "Pt", "Pt", "Pt", "Pt", "Pt", "Pt", "Pt", "Pt", "Pt", "Pt", "Pt", "P", "P", "Ga", "Ga", "P", "P", "Ga", "Ga", "Ga", "Ga", "As", "As", "Ga", "Ga", "As", "As", "P", "P", "Ga", "Ga", "P", "P", "Ga", "Ga", "Ga", "Ga", "Ga", "Ga", "As", "As", "As", "As", "Ga", "P", "Ga", "P", "Ga", "P", "Ga", "P", "As", "Ga", "As", "Ga", "As", "Ga", "As", "Ga", "Ga", "P", "Ga", "P", "Ga", "P", "Ga", "P", "As", "Ga", "As", "Ga", "As", "Ga", "As", "Ga", "Ga", "P", "Ga", "P", "Ga", "P", "Ga", "P", "As", "Ga", "As", "Ga", "As", "Ga", "As", "Ga", "Ga", "P", "Ga", "P", "Ga", "P", "Ga", "P", "As", "As", "As", "As", "Ga", "Ga", "Ga", "Ga", "Ga", "Ga", "P", "P", "Ga", "Ga", "P", "P", "As", "As", "Ga", "Ga", "As", "As", "Ga", "Ga", "Ga", "Ga", "P", "P", "Ga", "Ga", "P", "P", "Pt", "Pt", "Pt", "Pt", "Pt", "Pt", "Pt", "Pt", "Pt", "Pt", "Pt", "Pt", "Pt", "Pt", "Pt", "Pt", "Pt", "Pt", "V", "V", "V", "V", "V", "V", "Pt", "Pt", "Pt", "Pt", "Pt", "Pt", "Pt", "Pt", "Pt", "Pt", "Pt", "Pt", "V", "V", "V", "V", "V", "V", "Pt", "Pt", "Pt", "Pt", "Pt", "Pt", "Pt", "Pt", "Pt", "Pt", "Pt", "Pt", "Pt", "Pt", "Pt", "Pt", "Pt", "Pt"], "cartesian_positions_angstrom": [[0.946, 6.167, -17.768], [4.877, 6.167, -17.768], [4.88, 2.456, -17.764], [0.95, 2.456, -17.763], [0.937, 9.89, -17.754], [4.868, 9.89, -17.754], [6.822, 8.04, -17.718], [2.892, 8.04, -17.718], [2.937, 4.284, -17.714], [6.867, 4.284, -17.714], [2.923, 0.6, -17.679], [6.855, 0.6, -17.679], [0.968, 4.332, -15.83], [4.898, 4.332, -15.83], [4.875, 0.615, -15.8], [0.945, 0.616, -15.798], [2.892, 6.173, -15.756], [6.822, 6.173, -15.756], [0.905, 8.019, -15.706], [4.836, 8.019, -15.705], [6.84, 9.877, -15.665], [2.91, 9.877, -15.665], [2.879, 2.485, -15.634], [6.809, 2.485, -15.633], [6.701, 7.972, -14.302], [2.771, 7.972, -14.302], [3.114, 4.417, -14.089], [7.045, 4.417, -14.089], [1.989, 1.413, -13.711], [5.919, 1.413, -13.71], [3.806, 11.112, -13.62], [7.735, 11.111, -13.619], [6.194, 8.344, -11.878], [2.264, 8.344, -11.878], [3.72, 4.115, -11.771], [7.651, 4.116, -11.771], [1.76, 2.673, -11.696], [5.69, 2.674, -11.696], [4.211, 9.75, -11.689], [0.281, 9.75, -11.688], [5.902, 6.97, -9.926], [1.971, 6.97, -9.926], [3.911, 5.638, -9.869], [7.842, 5.639, -9.869], [5.888, 1.35, -9.755], [1.957, 1.35, -9.755], [3.948, 11.156, -9.722], [0.017, 11.156, -9.722], [5.883, 8.268, -7.884], [1.952, 8.268, -7.884], [1.991, 2.754, -7.848], [5.922, 2.754, -7.848], [0.027, 4.192, -7.898], [3.958, 4.192, -7.898], [3.914, 9.688, -7.821], [7.845, 9.688, -7.821], [7.861, 0.047, -5.879], [5.896, 6.938, -5.91], [7.864, 5.601, -5.899], [5.898, 1.395, -5.899], [3.931, 0.047, -5.879], [1.966, 6.938, -5.91], [3.934, 5.601, -5.898], [1.968, 1.395, -5.899], [7.861, 9.732, -3.931], [5.896, 8.293, -3.931], [7.861, 4.171, -3.931], [5.896, 2.732, -3.931], [3.93, 9.732, -3.931], [1.965, 8.293, -3.931], [3.93, 4.171, -3.931], [1.965, 2.732, -3.931], [7.861, 0.049, -1.965], [5.896, 6.951, -1.965], [7.861, 5.61, -1.965], [5.896, 1.39, -1.965], [3.93, 0.049, -1.965], [1.965, 6.951, -1.965], [3.93, 5.61, -1.965], [1.965, 1.39, -1.965], [7.861, 9.732, 0.0], [5.896, 8.293, 0.0], [7.861, 4.171, 0.0], [5.896, 2.732, 0.0], [3.93, 9.732, 0.0], [1.965, 8.293, 0.0], [3.93, 4.171, 0.0], [1.965, 2.732, 0.0], [7.861, 0.049, 1.965], [5.896, 6.951, 1.965], [7.861, 5.61, 1.965], [5.896, 1.39, 1.965], [3.93, 0.049, 1.965], [1.965, 6.951, 1.965], [3.93, 5.61, 1.965], [1.965, 1.39, 1.965], [7.861, 9.732, 3.931], [5.896, 8.293, 3.931], [7.861, 4.171, 3.931], [5.896, 2.732, 3.931], [3.93, 9.732, 3.931], [1.965, 8.293, 3.931], [3.93, 4.171, 3.931], [1.965, 2.732, 3.931], [7.858, 0.044, 5.882], [5.892, 6.935, 5.909], [7.855, 5.599, 5.901], [5.891, 1.392, 5.897], [3.928, 0.044, 5.882], [1.962, 6.935, 5.909], [3.925, 5.599, 5.901], [1.96, 1.393, 5.897], [3.947, 9.682, 7.821], [0.017, 9.682, 7.821], [3.903, 4.188, 7.899], [7.834, 4.188, 7.899], [1.94, 2.75, 7.846], [5.87, 2.751, 7.846], [5.909, 8.261, 7.884], [1.979, 8.261, 7.884], [7.842, 11.148, 9.722], [3.911, 11.148, 9.722], [1.971, 1.343, 9.75], [5.901, 1.343, 9.75], [0.015, 5.631, 9.872], [3.946, 5.631, 9.872], [1.955, 6.961, 9.925], [5.886, 6.961, 9.925], [7.578, 9.74, 11.687], [3.648, 9.74, 11.687], [2.179, 2.658, 11.694], [6.109, 2.657, 11.694], [4.148, 4.099, 11.771], [0.218, 4.099, 11.77], [5.594, 8.336, 11.879], [1.664, 8.336, 11.879], [0.121, 11.102, 13.616], [4.051, 11.102, 13.616], [1.941, 1.397, 13.708], [5.871, 1.397, 13.708], [0.825, 4.409, 14.087], [4.756, 4.409, 14.088], [5.092, 7.966, 14.298], [1.162, 7.966, 14.299], [1.051, 2.477, 15.628], [4.981, 2.477, 15.629], [4.947, 9.872, 15.661], [1.017, 9.872, 15.662], [3.025, 8.015, 15.705], [6.955, 8.015, 15.705], [1.038, 6.168, 15.754], [4.968, 6.169, 15.754], [6.916, 0.61, 15.798], [2.986, 0.61, 15.799], [2.964, 4.326, 15.825], [6.894, 4.326, 15.825], [1.004, 0.594, 17.677], [4.935, 0.594, 17.677], [0.992, 4.278, 17.708], [4.923, 4.278, 17.708], [1.038, 8.035, 17.716], [4.969, 8.035, 17.716], [6.929, 9.884, 17.75], [2.998, 9.884, 17.75], [2.983, 2.451, 17.76], [6.913, 2.451, 17.76], [6.918, 6.161, 17.763], [2.988, 6.161, 17.763], [2.986, 8.012, 19.681], [2.973, 4.304, 19.685], [2.974, 0.595, 19.668], [6.917, 8.012, 19.681], [6.904, 4.304, 19.686], [6.904, 0.595, 19.669], [4.946, 9.869, 19.74], [4.945, 6.156, 19.734], [4.94, 2.442, 19.736], [1.016, 9.869, 19.74], [1.015, 6.156, 19.734], [1.009, 2.442, 19.736], [1.018, 0.596, 21.696], [1.017, 8.016, 21.696], [1.017, 4.305, 21.696], [4.948, 0.596, 21.696], [4.948, 8.016, 21.696], [4.948, 4.305, 21.696], [2.978, 9.87, 21.696], [2.978, 6.16, 21.696], [2.978, 2.444, 21.696], [6.908, 9.87, 21.696], [6.908, 6.16, 21.696], [6.908, 2.444, 21.696], [1.014, 9.868, 23.655], [1.014, 6.155, 23.659], [1.02, 2.44, 23.656], [4.944, 9.868, 23.654], [4.944, 6.155, 23.659], [4.95, 2.44, 23.657], [2.986, 0.594, 23.724], [2.973, 8.011, 23.712], [2.986, 4.302, 23.707], [6.916, 0.594, 23.725], [6.903, 8.011, 23.712], [6.917, 4.302, 23.706]]}, "structure_relaxed_in_r2scan": {"lattice_angstrom": [[7.861, 0.0, 0.0], [0.0, 11.122, 0.0], [2.039, -0.003, 43.4]], "species": ["V", "V", "V", "V", "V", "V", "Pt", "Pt", "Pt", "Pt", "Pt", "Pt", "Pt", "Pt", "Pt", "Pt", "Pt", "Pt", "Pt", "Pt", "Pt", "Pt", "Pt", "Pt", "P", "P", "Ga", "Ga", "P", "P", "Ga", "Ga", "Ga", "Ga", "As", "As", "Ga", "Ga", "As", "As", "P", "P", "Ga", "Ga", "P", "P", "Ga", "Ga", "Ga", "Ga", "Ga", "Ga", "As", "As", "As", "As", "Ga", "P", "Ga", "P", "Ga", "P", "Ga", "P", "As", "Ga", "As", "Ga", "As", "Ga", "As", "Ga", "Ga", "P", "Ga", "P", "Ga", "P", "Ga", "P", "As", "Ga", "As", "Ga", "As", "Ga", "As", "Ga", "Ga", "P", "Ga", "P", "Ga", "P", "Ga", "P", "As", "Ga", "As", "Ga", "As", "Ga", "As", "Ga", "Ga", "P", "Ga", "P", "Ga", "P", "Ga", "P", "As", "As", "As", "As", "Ga", "Ga", "Ga", "Ga", "Ga", "Ga", "P", "P", "Ga", "Ga", "P", "P", "As", "As", "Ga", "Ga", "As", "As", "Ga", "Ga", "Ga", "Ga", "P", "P", "Ga", "Ga", "P", "P", "Pt", "Pt", "Pt", "Pt", "Pt", "Pt", "Pt", "Pt", "Pt", "Pt", "Pt", "Pt", "Pt", "Pt", "Pt", "Pt", "Pt", "Pt", "V", "V", "V", "V", "V", "V", "Pt", "Pt", "Pt", "Pt", "Pt", "Pt", "Pt", "Pt", "Pt", "Pt", "Pt", "Pt", "V", "V", "V", "V", "V", "V", "Pt", "Pt", "Pt", "Pt", "Pt", "Pt", "Pt", "Pt", "Pt", "Pt", "Pt", "Pt", "Pt", "Pt", "Pt", "Pt", "Pt", "Pt"], "cartesian_positions_angstrom": [[0.937, 6.158, -17.768], [4.867, 6.158, -17.768], [4.873, 2.45, -17.742], [0.942, 2.45, -17.742], [0.924, 9.894, -17.763], [4.854, 9.894, -17.764], [6.823, 8.04, -17.718], [2.893, 8.04, -17.718], [2.924, 4.283, -17.678], [6.854, 4.283, -17.678], [2.92, 0.585, -17.702], [6.851, 0.585, -17.702], [0.964, 4.329, -15.786], [4.894, 4.329, -15.785], [4.868, 0.596, -15.835], [0.938, 0.597, -15.834], [2.885, 6.185, -15.738], [6.815, 6.185, -15.738], [0.89, 8.03, -15.713], [4.82, 8.03, -15.713], [6.826, 9.878, -15.642], [2.896, 9.878, -15.642], [2.875, 2.465, -15.608], [6.805, 2.465, -15.607], [6.678, 7.978, -14.312], [2.748, 7.978, -14.312], [3.083, 4.414, -14.091], [7.014, 4.414, -14.091], [1.976, 1.408, -13.662], [5.906, 1.408, -13.662], [3.814, 11.146, -13.62], [7.744, 11.146, -13.62], [6.222, 8.348, -11.878], [2.292, 8.348, -11.878], [3.701, 4.12, -11.767], [7.632, 4.12, -11.767], [1.742, 2.672, -11.686], [5.672, 2.673, -11.686], [4.232, 9.759, -11.709], [0.302, 9.759, -11.709], [5.915, 6.972, -9.917], [1.985, 6.972, -9.917], [3.923, 5.648, -9.884], [7.854, 5.648, -9.884], [5.896, 1.354, -9.743], [1.965, 1.354, -9.743], [3.957, 11.157, -9.744], [0.027, 11.157, -9.744], [5.885, 8.271, -7.892], [1.954, 8.271, -7.892], [1.998, 2.757, -7.846], [5.928, 2.757, -7.846], [0.034, 4.198, -7.897], [3.965, 4.198, -7.897], [3.916, 9.697, -7.822], [7.847, 9.697, -7.822], [7.864, 0.051, -5.888], [5.901, 6.944, -5.905], [7.869, 5.606, -5.907], [5.902, 1.398, -5.89], [3.934, 0.051, -5.888], [1.97, 6.944, -5.905], [3.938, 5.606, -5.907], [1.971, 1.398, -5.89], [7.861, 9.732, -3.931], [5.896, 8.293, -3.931], [7.861, 4.171, -3.931], [5.896, 2.732, -3.931], [3.93, 9.732, -3.931], [1.965, 8.293, -3.931], [3.93, 4.171, -3.931], [1.965, 2.732, -3.931], [7.861, 0.049, -1.965], [5.896, 6.951, -1.965], [7.861, 5.61, -1.965], [5.896, 1.39, -1.965], [3.93, 0.049, -1.965], [1.965, 6.951, -1.965], [3.93, 5.61, -1.965], [1.965, 1.39, -1.965], [7.861, 9.732, 0.0], [5.896, 8.293, 0.0], [7.861, 4.171, 0.0], [5.896, 2.732, 0.0], [3.93, 9.732, 0.0], [1.965, 8.293, 0.0], [3.93, 4.171, 0.0], [1.965, 2.732, 0.0], [7.861, 0.049, 1.965], [5.896, 6.951, 1.965], [7.861, 5.61, 1.965], [5.896, 1.39, 1.965], [3.93, 0.049, 1.965], [1.965, 6.951, 1.965], [3.93, 5.61, 1.965], [1.965, 1.39, 1.965], [7.861, 9.732, 3.931], [5.896, 8.293, 3.931], [7.861, 4.171, 3.931], [5.896, 2.732, 3.931], [3.93, 9.732, 3.931], [1.965, 8.293, 3.931], [3.93, 4.171, 3.931], [1.965, 2.732, 3.931], [7.857, 0.049, 5.888], [5.89, 6.942, 5.905], [7.852, 5.604, 5.908], [5.889, 1.396, 5.89], [3.926, 0.049, 5.888], [1.959, 6.942, 5.905], [3.922, 5.604, 5.908], [1.958, 1.396, 5.89], [3.943, 9.694, 7.823], [0.012, 9.694, 7.823], [3.894, 4.195, 7.898], [7.824, 4.195, 7.898], [1.931, 2.754, 7.846], [5.861, 2.754, 7.846], [5.905, 8.267, 7.893], [1.975, 8.267, 7.893], [7.832, 11.153, 9.745], [3.902, 11.153, 9.745], [1.963, 1.35, 9.743], [5.894, 1.35, 9.743], [0.004, 5.642, 9.886], [3.934, 5.642, 9.886], [1.943, 6.968, 9.919], [5.873, 6.968, 9.919], [7.557, 9.754, 11.709], [3.626, 9.754, 11.709], [2.188, 2.665, 11.687], [6.119, 2.665, 11.687], [4.159, 4.113, 11.768], [0.228, 4.113, 11.768], [5.567, 8.343, 11.88], [1.636, 8.343, 11.88], [0.113, 11.14, 13.622], [4.043, 11.14, 13.622], [1.952, 1.403, 13.664], [5.882, 1.403, 13.665], [0.844, 4.41, 14.092], [4.774, 4.41, 14.092], [5.11, 7.974, 14.313], [1.179, 7.974, 14.313], [1.052, 2.462, 15.609], [4.982, 2.462, 15.61], [4.961, 9.874, 15.645], [1.03, 9.874, 15.645], [3.037, 8.025, 15.713], [6.967, 8.025, 15.713], [1.042, 6.181, 15.738], [4.973, 6.181, 15.738], [6.919, 0.594, 15.835], [2.989, 0.594, 15.836], [2.963, 4.326, 15.787], [6.893, 4.326, 15.787], [1.005, 0.582, 17.702], [4.936, 0.581, 17.702], [1.002, 4.28, 17.679], [4.932, 4.28, 17.679], [1.032, 8.036, 17.719], [4.962, 8.036, 17.719], [6.932, 9.889, 17.764], [3.002, 9.889, 17.764], [2.984, 2.447, 17.742], [6.914, 2.447, 17.742], [6.92, 6.155, 17.768], [2.989, 6.155, 17.768], [2.986, 8.005, 19.681], [2.978, 4.306, 19.672], [2.981, 0.594, 19.682], [6.917, 8.005, 19.681], [6.908, 4.306, 19.672], [6.911, 0.594, 19.682], [4.951, 9.864, 19.749], [4.948, 6.15, 19.725], [4.944, 2.452, 19.734], [1.02, 9.864, 19.749], [1.017, 6.15, 19.725], [1.014, 2.452, 19.734], [1.017, 0.606, 21.7], [1.017, 8.009, 21.7], [1.018, 4.308, 21.7], [4.948, 0.606, 21.7], [4.948, 8.009, 21.7], [4.948, 4.308, 21.7], [2.98, 9.86, 21.7], [2.981, 6.154, 21.7], [2.98, 2.452, 21.7], [6.911, 9.86, 21.7], [6.911, 6.154, 21.7], [6.911, 2.452, 21.7], [1.013, 9.864, 23.652], [1.016, 6.151, 23.676], [1.019, 2.452, 23.666], [4.943, 9.864, 23.651], [4.946, 6.151, 23.676], [4.95, 2.452, 23.666], [2.983, 0.594, 23.718], [2.977, 8.006, 23.719], [2.986, 4.306, 23.728], [6.913, 0.594, 23.718], [6.908, 8.006, 23.719], [6.917, 4.306, 23.728]]}}, {"contact_face": "(001)", "contact_strains_percent": [1.7, -4.1], "area_angstrom2": 87.4, "formula": "As24Ga56P26Pt64V18", "electron_barrier_eV": 1.28, "hole_barrier_eV": 0.53, "interface_energy_J_per_m2": 0.36, "depth_of_the_deepest_atom_whose_bonding_differs_from_the_bulks_angstrom": 3.8, "k_mesh": [6, 2, 1], "largest_force_eV_per_angstrom": 0.055, "relaxation_settled": true, "thickest_mixed_layer_angstrom": 2.0, "contact_atoms": 82, "contact_atoms_over_3.6_angstrom_from_the_semiconductors": 40, "structure_from_the_learned_potential": {"lattice_angstrom": [[0.0, 5.561, 0.0], [-15.722, 0.0, 0.0], [-1.16, -1.612, 39.819]], "species": ["V", "V", "V", "V", "V", "Pt", "Pt", "Pt", "Pt", "Pt", "V", "Pt", "Pt", "Pt", "Pt", "Pt", "Ga", "Pt", "Pt", "Pt", "Pt", "Pt", "Ga", "Ga", "Ga", "Pt", "P", "P", "Ga", "Ga", "P", "Ga", "Ga", "Ga", "Ga", "Ga", "Ga", "As", "As", "As", "As", "Ga", "P", "Ga", "P", "Ga", "P", "Ga", "P", "As", "Ga", "As", "Ga", "As", "Ga", "As", "Ga", "Ga", "P", "Ga", "P", "Ga", "P", "Ga", "P", "As", "Ga", "As", "Ga", "As", "Ga", "As", "Ga", "Ga", "P", "Ga", "P", "Ga", "P", "Ga", "P", "As", "Ga", "As", "Ga", "As", "Ga", "As", "Ga", "Ga", "P", "Ga", "P", "Ga", "P", "Ga", "P", "As", "As", "As", "As", "Ga", "Ga", "Ga", "Ga", "P", "Ga", "Ga", "Ga", "P", "P", "Ga", "P", "Ga", "As", "As", "Ga", "Ga", "As", "As", "Ga", "P", "Pt", "Pt", "P", "Ga", "Ga", "P", "Pt", "Ga", "Ga", "Pt", "Pt", "Pt", "Pt", "Pt", "Pt", "Pt", "Pt", "Pt", "Pt", "Pt", "Pt", "V", "Pt", "Pt", "V", "V", "V", "V", "Pt", "V", "Pt", "Pt", "Pt", "Pt", "Pt", "Pt", "Pt", "Pt", "Pt", "Pt", "Pt", "Pt", "V", "V", "V", "V", "V", "V", "Pt", "Pt", "Pt", "Pt", "Pt", "Pt", "Pt", "Pt", "Pt", "Pt", "Pt", "Pt", "Pt", "Pt", "Pt", "Pt", "Pt", "Pt"], "cartesian_positions_angstrom": [[-2.01, 0.755, -14.288], [-4.639, 3.46, -14.272], [-7.319, 0.889, -14.204], [-12.679, 0.78, -14.203], [-9.984, 3.567, -14.163], [-9.954, 0.682, -14.103], [-7.22, 3.69, -14.085], [-12.777, 3.564, -14.055], [-4.715, 0.666, -13.994], [-1.984, 3.376, -14.021], [-15.217, 4.403, -14.02], [-15.193, 1.849, -13.565], [-8.537, 2.248, -12.335], [-11.319, 2.204, -12.329], [-5.846, 2.356, -12.091], [-0.978, 5.271, -12.162], [-6.017, 4.946, -12.107], [-11.366, 5.041, -12.106], [-8.494, 5.087, -12.05], [-3.596, 4.373, -12.066], [-3.164, 1.593, -11.991], [-14.047, 5.311, -11.954], [-0.971, 2.825, -11.724], [-13.691, 2.838, -11.684], [-9.948, 3.632, -10.607], [-9.871, 1.221, -10.173], [-5.835, 1.517, -9.873], [-1.9, 1.526, -9.865], [-3.983, 5.618, -9.935], [0.01, 5.63, -9.861], [-13.864, 1.529, -9.683], [-12.012, 5.667, -9.727], [-7.732, 5.697, -9.67], [-9.825, 2.461, -8.021], [-5.857, 2.766, -7.864], [-1.969, 2.82, -7.846], [-13.77, 2.804, -7.71], [-3.914, 4.238, -7.902], [0.0, 4.225, -7.861], [-11.755, 4.11, -7.851], [-7.888, 4.083, -7.854], [-11.764, 0.023, -5.908], [-13.749, 1.363, -5.853], [-7.861, 0.011, -5.921], [-9.817, 1.37, -5.896], [-3.932, 0.064, -5.899], [-5.898, 1.39, -5.908], [-0.019, 0.073, -5.885], [-1.973, 1.42, -5.909], [-11.791, 4.171, -3.931], [-13.756, 2.732, -3.931], [-7.861, 4.171, -3.931], [-9.826, 2.732, -3.931], [-3.93, 4.171, -3.931], [-5.896, 2.732, -3.931], [0.0, 4.171, -3.931], [-1.965, 2.732, -3.931], [-11.791, 0.049, -1.965], [-13.756, 1.39, -1.965], [-7.861, 0.049, -1.965], [-9.826, 1.39, -1.965], [-3.93, 0.049, -1.965], [-5.896, 1.39, -1.965], [0.0, 0.049, -1.965], [-1.965, 1.39, -1.965], [-11.791, 4.171, 0.0], [-13.756, 2.732, 0.0], [-7.861, 4.171, 0.0], [-9.826, 2.732, 0.0], [-3.93, 4.171, 0.0], [-5.896, 2.732, 0.0], [0.0, 4.171, 0.0], [-1.965, 2.732, 0.0], [-11.791, 0.049, 1.965], [-13.756, 1.39, 1.965], [-7.861, 0.049, 1.965], [-9.826, 1.39, 1.965], [-3.93, 0.049, 1.965], [-5.896, 1.39, 1.965], [0.0, 0.049, 1.965], [-1.965, 1.39, 1.965], [-11.791, 4.171, 3.931], [-13.756, 2.732, 3.931], [-7.861, 4.171, 3.931], [-9.826, 2.732, 3.931], [-3.93, 4.171, 3.931], [-5.896, 2.732, 3.931], [0.0, 4.171, 3.931], [-1.965, 2.732, 3.931], [-11.82, 0.023, 5.934], [-13.761, 1.406, 5.958], [-7.9, 0.055, 5.874], [-9.867, 1.385, 5.895], [-3.9, 0.056, 5.876], [-5.897, 1.35, 5.812], [0.022, 0.024, 5.933], [-1.935, 1.39, 5.909], [-7.896, 4.138, 7.786], [-3.912, 4.156, 7.811], [-15.707, 4.179, 7.96], [-11.81, 4.181, 7.958], [-5.902, 2.767, 7.674], [-9.862, 2.718, 7.868], [-1.947, 2.733, 7.879], [-13.751, 2.709, 7.992], [-5.93, 1.345, 9.509], [-7.865, 5.592, 9.715], [-3.989, 5.622, 9.744], [-0.037, 5.621, 9.956], [-9.792, 1.392, 9.838], [-2.022, 1.384, 9.857], [-11.735, 5.591, 9.98], [-13.748, 1.364, 10.035], [-5.982, 2.805, 11.287], [-4.101, 4.282, 11.75], [-7.797, 4.39, 11.799], [-2.19, 2.737, 11.814], [-9.516, 2.638, 11.871], [-0.114, 4.088, 11.901], [-11.608, 4.039, 11.923], [-13.728, 2.738, 12.045], [-6.238, 1.419, 13.219], [-5.782, 4.752, 13.558], [-8.45, 1.541, 13.802], [-2.838, 2.008, 14.03], [-0.66, 4.783, 14.139], [-11.049, 4.786, 14.156], [-13.772, 1.984, 14.397], [-4.978, 2.326, 14.935], [-7.356, 3.295, 15.259], [-4.378, 4.972, 15.52], [-2.132, 0.578, 15.681], [-2.122, 3.385, 15.709], [-7.024, 5.772, 15.769], [-12.416, 0.578, 15.744], [-15.099, 0.59, 15.764], [-9.752, 3.274, 15.791], [-12.442, 3.351, 15.777], [-15.114, 3.353, 15.817], [-9.729, 0.518, 15.885], [-5.811, 3.679, 17.336], [-8.148, 2.0, 17.592], [-3.505, 2.052, 17.63], [-5.74, 0.996, 17.709], [-0.755, 4.777, 17.67], [-11.108, 4.689, 17.71], [-11.016, 1.91, 17.746], [-0.733, 1.946, 17.767], [-13.745, 4.733, 17.768], [-8.382, 4.716, 17.801], [-13.737, 1.933, 17.759], [-3.368, 4.778, 17.94], [-9.767, 0.542, 19.681], [-7.167, 3.371, 19.798], [-15.052, 0.551, 19.702], [-12.411, 3.331, 19.727], [-4.556, 0.541, 19.847], [-1.953, 3.326, 19.686], [-9.77, 3.288, 19.667], [-7.159, 0.528, 19.756], [-15.054, 3.354, 19.681], [-12.404, 0.546, 19.712], [-4.562, 3.369, 19.839], [-1.955, 0.587, 19.724], [-13.72, 1.931, 21.695], [-11.108, 4.722, 21.705], [-3.229, 1.96, 21.74], [-0.617, 4.752, 21.695], [-8.495, 1.965, 21.717], [-5.87, 4.71, 21.734], [-11.103, 1.93, 21.705], [-8.522, 4.733, 21.72], [-0.612, 1.968, 21.703], [-13.716, 4.726, 21.695], [-5.878, 1.945, 21.754], [-3.214, 4.713, 21.738], [-12.431, 0.565, 23.742], [-9.794, 3.319, 23.711], [-1.918, 0.516, 23.677], [-15.045, 3.372, 23.683], [-7.179, 0.555, 23.713], [-4.53, 3.33, 23.74], [-12.431, 3.328, 23.704], [-9.807, 0.555, 23.719], [-1.918, 3.341, 23.695], [-15.044, 0.525, 23.666], [-7.156, 3.36, 23.711], [-4.549, 0.545, 23.718]]}, "structure_relaxed_in_r2scan": {"lattice_angstrom": [[0.0, 5.561, 0.0], [-15.722, 0.0, 0.0], [-1.161, -1.616, 39.725]], "species": ["V", "V", "V", "V", "V", "Pt", "Pt", "Pt", "Pt", "Pt", "V", "Pt", "Pt", "Pt", "Pt", "Pt", "Ga", "Pt", "Pt", "Pt", "Pt", "Pt", "Ga", "Ga", "Ga", "Pt", "P", "P", "Ga", "Ga", "P", "Ga", "Ga", "Ga", "Ga", "Ga", "Ga", "As", "As", "As", "As", "Ga", "P", "Ga", "P", "Ga", "P", "Ga", "P", "As", "Ga", "As", "Ga", "As", "Ga", "As", "Ga", "Ga", "P", "Ga", "P", "Ga", "P", "Ga", "P", "As", "Ga", "As", "Ga", "As", "Ga", "As", "Ga", "Ga", "P", "Ga", "P", "Ga", "P", "Ga", "P", "As", "Ga", "As", "Ga", "As", "Ga", "As", "Ga", "Ga", "P", "Ga", "P", "Ga", "P", "Ga", "P", "As", "As", "As", "As", "Ga", "Ga", "Ga", "Ga", "P", "Ga", "Ga", "Ga", "P", "P", "Ga", "P", "Ga", "As", "As", "Ga", "Ga", "As", "As", "Ga", "P", "Pt", "Pt", "P", "Ga", "Ga", "P", "Pt", "Ga", "Ga", "Pt", "Pt", "Pt", "Pt", "Pt", "Pt", "Pt", "Pt", "Pt", "Pt", "Pt", "Pt", "V", "Pt", "Pt", "V", "V", "V", "V", "Pt", "V", "Pt", "Pt", "Pt", "Pt", "Pt", "Pt", "Pt", "Pt", "Pt", "Pt", "Pt", "Pt", "V", "V", "V", "V", "V", "V", "Pt", "Pt", "Pt", "Pt", "Pt", "Pt", "Pt", "Pt", "Pt", "Pt", "Pt", "Pt", "Pt", "Pt", "Pt", "Pt", "Pt", "Pt"], "cartesian_positions_angstrom": [[-2.05, 0.737, -14.282], [-4.624, 3.519, -14.267], [-7.363, 0.854, -14.193], [-12.66, 0.784, -14.146], [-10.031, 3.578, -14.152], [-9.938, 0.628, -14.096], [-7.2, 3.672, -14.051], [-12.775, 3.512, -14.044], [-4.71, 0.656, -13.973], [-2.011, 3.307, -13.984], [-15.226, 4.246, -14.018], [-15.201, 1.769, -13.565], [-8.563, 2.238, -12.357], [-11.32, 2.155, -12.336], [-5.88, 2.334, -12.048], [-0.962, 5.267, -12.213], [-6.014, 4.93, -12.071], [-11.353, 5.008, -12.107], [-8.484, 5.092, -12.056], [-3.602, 4.392, -12.061], [-3.145, 1.612, -11.982], [-14.047, 5.215, -12.009], [-0.937, 2.853, -11.697], [-13.679, 2.731, -11.673], [-9.934, 3.607, -10.623], [-9.874, 1.204, -10.179], [-5.834, 1.515, -9.828], [-1.845, 1.537, -9.88], [-3.956, 5.659, -9.931], [0.032, 5.604, -9.886], [-13.872, 1.519, -9.632], [-12.034, 5.661, -9.734], [-7.721, 5.702, -9.669], [-9.842, 2.442, -8.02], [-5.862, 2.793, -7.844], [-1.968, 2.816, -7.85], [-13.786, 2.805, -7.678], [-3.91, 4.25, -7.914], [-0.007, 4.234, -7.862], [-11.77, 4.112, -7.851], [-7.902, 4.091, -7.854], [-11.762, 0.026, -5.905], [-13.752, 1.358, -5.838], [-7.867, 0.022, -5.917], [-9.819, 1.376, -5.888], [-3.929, 0.071, -5.898], [-5.896, 1.392, -5.908], [-0.023, 0.08, -5.883], [-1.975, 1.425, -5.911], [-11.791, 4.171, -3.931], [-13.756, 2.732, -3.931], [-7.861, 4.171, -3.931], [-9.826, 2.732, -3.931], [-3.93, 4.171, -3.931], [-5.896, 2.732, -3.931], [0.0, 4.171, -3.931], [-1.965, 2.732, -3.931], [-11.791, 0.049, -1.965], [-13.756, 1.39, -1.965], [-7.861, 0.049, -1.965], [-9.826, 1.39, -1.965], [-3.93, 0.049, -1.965], [-5.896, 1.39, -1.965], [0.0, 0.049, -1.965], [-1.965, 1.39, -1.965], [-11.791, 4.171, 0.0], [-13.756, 2.732, 0.0], [-7.861, 4.171, 0.0], [-9.826, 2.732, 0.0], [-3.93, 4.171, 0.0], [-5.896, 2.732, 0.0], [0.0, 4.171, 0.0], [-1.965, 2.732, 0.0], [-11.791, 0.049, 1.965], [-13.756, 1.39, 1.965], [-7.861, 0.049, 1.965], [-9.826, 1.39, 1.965], [-3.93, 0.049, 1.965], [-5.896, 1.39, 1.965], [0.0, 0.049, 1.965], [-1.965, 1.39, 1.965], [-11.791, 4.171, 3.931], [-13.756, 2.732, 3.931], [-7.861, 4.171, 3.931], [-9.826, 2.732, 3.931], [-3.93, 4.171, 3.931], [-5.896, 2.732, 3.931], [0.0, 4.171, 3.931], [-1.965, 2.732, 3.931], [-11.81, 0.028, 5.936], [-13.752, 1.412, 5.962], [-7.893, 0.056, 5.876], [-9.856, 1.39, 5.901], [-3.887, 0.062, 5.876], [-5.889, 1.353, 5.808], [0.033, 0.027, 5.936], [-1.921, 1.393, 5.909], [-7.884, 4.143, 7.793], [-3.886, 4.152, 7.804], [-15.696, 4.189, 7.97], [-11.787, 4.193, 7.967], [-5.884, 2.782, 7.655], [-9.847, 2.716, 7.884], [-1.927, 2.727, 7.884], [-13.734, 2.719, 8.001], [-5.88, 1.325, 9.455], [-7.831, 5.611, 9.721], [-3.949, 5.604, 9.745], [-0.013, 5.637, 9.969], [-9.757, 1.409, 9.865], [-2.005, 1.394, 9.879], [-11.705, 5.606, 9.993], [-13.723, 1.374, 10.045], [-5.908, 2.747, 11.236], [-4.103, 4.274, 11.76], [-7.679, 4.325, 11.736], [-2.164, 2.759, 11.83], [-9.477, 2.633, 11.944], [-0.085, 4.093, 11.913], [-11.574, 4.048, 11.928], [-13.695, 2.752, 12.04], [-6.305, 1.419, 13.172], [-5.813, 4.778, 13.546], [-8.443, 1.576, 13.907], [-2.856, 2.039, 14.05], [-0.614, 4.79, 14.153], [-11.066, 4.795, 14.178], [-13.754, 1.994, 14.42], [-5.024, 2.216, 14.932], [-7.326, 3.289, 15.335], [-4.379, 4.967, 15.504], [-2.119, 0.612, 15.678], [-2.108, 3.423, 15.711], [-7.08, 5.757, 15.811], [-12.426, 0.581, 15.77], [-15.1, 0.61, 15.78], [-9.773, 3.276, 15.776], [-12.452, 3.359, 15.785], [-15.112, 3.361, 15.84], [-9.758, 0.532, 15.932], [-5.756, 3.77, 17.328], [-8.2, 2.084, 17.614], [-3.541, 2.065, 17.585], [-5.823, 1.13, 17.693], [-0.766, 4.805, 17.664], [-11.134, 4.661, 17.712], [-11.027, 1.937, 17.742], [-0.726, 1.956, 17.765], [-13.748, 4.743, 17.767], [-8.458, 4.701, 17.811], [-13.737, 1.932, 17.766], [-3.317, 4.735, 17.938], [-9.779, 0.539, 19.635], [-7.184, 3.366, 19.804], [-15.078, 0.56, 19.666], [-12.433, 3.329, 19.714], [-4.579, 0.532, 19.75], [-1.972, 3.306, 19.635], [-9.791, 3.268, 19.658], [-7.169, 0.5, 19.689], [-15.076, 3.357, 19.632], [-12.425, 0.543, 19.686], [-4.574, 3.372, 19.813], [-1.98, 0.598, 19.695], [-13.737, 1.923, 21.681], [-11.131, 4.719, 21.703], [-3.253, 1.931, 21.696], [-0.637, 4.748, 21.672], [-8.508, 1.945, 21.666], [-5.881, 4.73, 21.681], [-11.121, 1.898, 21.675], [-8.534, 4.743, 21.69], [-0.624, 1.99, 21.671], [-13.742, 4.731, 21.648], [-5.898, 1.903, 21.698], [-3.226, 4.696, 21.683], [-12.439, 0.55, 23.716], [-9.791, 3.296, 23.636], [-1.94, 0.504, 23.6], [-15.08, 3.385, 23.68], [-7.188, 0.552, 23.706], [-4.534, 3.316, 23.679], [-12.463, 3.315, 23.649], [-9.812, 0.547, 23.695], [-1.932, 3.329, 23.675], [-15.061, 0.508, 23.602], [-7.159, 3.359, 23.665], [-4.576, 0.537, 23.658]]}}], "notes_on_the_results": {"notes": ["the chemical potentials given are in the middle of the range that the two crystals allow; the search could add or remove atoms at those, as if from a reservoir, and the interface energy includes what that gained; had the two crystals been their only source, with pure elements left over, the same cells would give about 1.0 J/m², or less if those elements reacted in turn", "in 1 of its 3 cells the two crystals have mixed, so the interface isn't abrupt: the barrier there is that of the mixed layer found, and not of the contact's own crystal and face, and the interface energy includes the heat of that reaction, as far as this thin cell and short search let it go"]}, "run_times": ["structure search with the learned potential PET-MAD, 3 runs (104 to 204 atoms): 503 to 1,259 s each on 16 vCPUs (AMD EPYC).", "r²SCAN relaxation in our DFT code, 2 runs (104 to 188 atoms): 76 to 407 s each on 16 vCPUs (AMD EPYC).", "r²SCAN single point in our DFT code (104 atoms): 1,626 s on 16 vCPUs (Intel Xeon).", "r²SCAN relaxation in our DFT code (204 atoms): 310 s on 60 vCPUs (AMD EPYC).", "r²SCAN single point in our DFT code, 2 runs (188 to 204 atoms): 169 to 246 s each on 60 vCPUs (AMD EPYC)."]}